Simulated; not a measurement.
{"formula": "Ca2RhHfO6", "space_group": "P2_1/c", "property": "magnetic moments under pressure", "method": {"name": "r²SCAN, from cells of slightly less and more volume with the shape and atoms relaxed, at 0 K", "program": "dft", "known_error": "In our tests of r²SCAN on three strongly magnetic metals, the net moment's fall with pressure was within 12% of the measured one in two of them, but three times too small in YFe₂, and in 29 crystals whose d ln m/d ln V was 1 or more, another meta-GGA found no magnetic order in half, and typically differed by a factor of two in the rest."}, "notes": ["The values leave out spin–orbit coupling.", "The remaining notes are on the crystal's structure and ground state.", "Without a U, r²SCAN can turn an insulating oxide or halide with moments into a metal.", "The magnetic orders were compared without spin–orbit coupling, which is strong on Rh, and can change which is lowest.", "r²SCAN can give a metal moments that are too large, or that the real one lacks, and can choose the wrong order."], "structure": {"cell": {"a": 5.478, "b": 5.628, "c": 9.495, "beta": 125.02}, "sites": [["Ca", "4e", 0.2343, 0.0518, 0.7494], ["Rh", "2a", 0, 0, 0], ["Hf", "2d", 0.5, 0, 0.5], ["O", "4e", 0.1468, 0.2098, 0.4509], ["O", "4e", 0.243, 0.7041, 0.4481], ["O", "4e", 0.3386, 0.029, 0.2441]], "relaxed_in": "r²SCAN", "starting_structure": "a calculated one from the Alexandria database"}, "values": {"log_moment_slope_with_log_volume": 0.11, "hydrostatic_bulk_modulus_GPa": 180}, "ground_state": {"method": "r²SCAN", "program": "dft", "energy_above_hull_meV_per_atom": 38, "magnetic_order": "ferromagnetic"}, "notes_on_the_results": {"notes": ["With 2% less and more volume (steps of 0.02 in ln V), and the shape and atoms relaxed, in the same magnetic order, the pressure changes by +3.74 and −3.44 GPa, which is a bulk modulus of 180 GPa. Each 1% of volume changes a by 0.38%, b by 0.29% and c by 0.36%, and the angles too.", "The integral of the spin density's size, which is 0.11 μB per atom, changes by −0.22% when squeezed and by +0.24% when stretched, so d ln m/d ln V is 0.11. The net moment doesn't change."]}, "run_times": {"this_property": ["r²SCAN relaxation in a fixed cell, 9 runs (20 atoms, 378 k-points, spin-polarised): from 55 s (2 steps) to 1.8 min (4 steps) on 16 vCPUs (AMD EPYC), summing to 12 min."]}}